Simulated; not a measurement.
{"series": "Interstitial Mg at the dislocations of GaN", "what_changes": "the dislocation", "about": "These values are gathered from the members' own records, and the series may have further members that aren't given here. A pair of members is compared in the methods that have both. The methods disagree on it if two put it in opposite orders, each by more than any stated margin, and it's otherwise too close to tell if one is within that margin. Signs are counted likewise. A percentage is null where the mean size is within the margin. Agreement between methods doesn't show that they're right.", "quantities": [{"quantity": "the binding energy at the best place found, with the Fermi level at mid-gap unless a note says otherwise, in eV (positive for attraction)", "methods_and_checks": ["Plane-wave PAW DFT, on periodic arrays of dislocations 1 to 4 nm apart. r²SCAN relaxed the structures, and the other methods are single points. This kind of calculation missed its small check against measurements. In Si, r²SCAN binds neutral O 44% and neutral B 90% more strongly than measured, and neutral Au 53% more weakly, though measurements average over sites. A weaker check of sites, mostly against images of nitride alloys, passed with 9 of 10: in eight cases in GaN, AlN and diamond (four from one experiment) r²SCAN puts the solute on the observed side of the core, as its size alone would, and in GaN it picks the dislocation that gathers more Al, but not the one that gathers more Mg. Binding energies in other hosts, and the charge levels, are unchecked."], "members": [{"member": "perfect basal screw dislocation (shuffle set)", "note": "Its charge is 0 at the core and +2 in the perfect crystal.", "r²SCAN": 1.79, "HSE06": 1.51, "dielectric-dependent r²SCAN hybrid": 1.76}, {"member": "threading edge (a-type) dislocation (5/7 ring)", "note": "Its charge is 0 at the core and +2 in the perfect crystal. Its Fermi level is 51% of the way up the gap. Its record lists doubts.", "r²SCAN": 4.42, "HSE06": 4.07, "dielectric-dependent r²SCAN hybrid": 4.47}, {"member": "threading edge (a-type) dislocation (8 ring)", "note": "Its charge is +1 at the core and +2 in the perfect crystal. Its record lists doubts.", "r²SCAN": 4.04, "HSE06": 3.85, "dielectric-dependent r²SCAN hybrid": 3.99}, {"member": "threading screw (c-type) dislocation", "note": "Its charge is 0 at the core and +2 in the perfect crystal. Its record lists doubts.", "r²SCAN": 2.53, "HSE06": 2.32, "dielectric-dependent r²SCAN hybrid": 2.56}, {"member": "threading mixed (a+c) dislocation", "note": "Its charge is 0 at the core and +2 in the perfect crystal. Its record lists doubts.", "r²SCAN": 4.61, "HSE06": 4.38, "dielectric-dependent r²SCAN hybrid": 4.76}], "agreement": {"margin": 0.03, "all methods": {"on_each_member's_sign": {"agree": 5, "disagree": 0}, "on_each_pair's_order": {"agree": 10, "disagree": 0}}, "HSE06 against r²SCAN": {"on_each_member's_sign": {"agree": 5, "disagree": 0}, "on_each_pair's_order": {"agree": 10, "disagree": 0}, "mean_difference": -0.252, "mean_absolute_difference_as_percent_of_the_mean_size": 7.2, "mean_absolute_difference_in_changes_between_members_as_percent_of_their_mean_size": 5.2}, "dielectric-dependent r²SCAN hybrid against r²SCAN": {"on_each_member's_sign": {"agree": 5, "disagree": 0}, "on_each_pair's_order": {"agree": 10, "disagree": 0}, "mean_difference": 0.03, "mean_absolute_difference_as_percent_of_the_mean_size": 1.8, "mean_absolute_difference_in_changes_between_members_as_percent_of_their_mean_size": 6.4}}}]}